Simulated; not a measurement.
{"formula": "YNiSi", "space_group": "Pnma", "property": "relaxed structure and formation energy", "method": {"name": "r²SCAN", "program": "dft", "known_error": "On alloys and other crystals with few anions or none in our tests, it missed measured formation enthalpies by 0.05 eV per atom and volumes by 1.5% on average."}, "notes": ["A learned potential took the relaxation's first steps, and DFT finished it. No distortion of lower symmetry was looked for, except any that an order of spins or orbitals brings, so the crystal may be unstable against one.", "The hull is built from a list of measured and predicted phases of these elements, in the same method. Most of those were relaxed by a learned potential and then loosely by DFT, which in a few left the potential's cell as it was.", "In our tests the cohesive energies of 22 transition metals missed by 0.4 eV per atom on average, and a compound carries its elements' errors in proportion.", "The states at the Fermi level are averaged over about 0.1 eV.", "The formation energy is relative to hcp Y (ferromagnetic in r²SCAN, unlike the real metal; the moments lower it by about 40 meV per atom), ferromagnetic fcc Ni and diamond Si.", "A real form can lie above another if it is made at high pressure or temperature. DFT can also misrank two forms, as r²SCAN puts rutile above anatase, and hcp Co above bcc."], "values": {"formation_energy_eV_per_atom": -0.83, "energy_above_hull_meV_per_atom": 9, "cohesive_energy_eV_per_atom": 5.31, "band_gap_eV": 0.0, "states_at_fermi_level_per_eV_per_atom": 0.55, "unenhanced_sommerfeld_coefficient_mJ_per_K2_per_mol_of_atoms": 1.31, "density_g_per_cm3": 5.73, "volume_Å3_per_atom": 16.96, "magnetic_order": "none", "dimensions_of_bonding": 3, "is_polar": false, "nearest_neighbours_Å": {"Ni–Si": 2.4, "Y–Ni": 2.86}, "neighbours": {"Y": "6 Ni at 2.86 to 3.16 Å, 6 Si (2 at 2.90, 1 at 3.01 and 3 at 3.03 Å) and 4 Y (2 at 3.50 and 2 at 3.56 Å)", "Ni": "4 Si (2 at 2.40, 1 at 2.51 and 1 at 2.59 Å) and 6 Y at 2.86 to 3.16 Å", "Si": "4 Ni (2 at 2.40, 1 at 2.51 and 1 at 2.59 Å) and 6 Y (2 at 2.90, 1 at 3.01 and 3 at 3.03 Å)"}, "shortest_distances_of_other_pairs_Å": {"Ni–Ni": 3.48, "Si–Si": 3.58}, "lowest_mixture_of_other_formulas": [{"formula": "Y3Ni4Si4", "space_group": "Immm", "share_of_atoms": 0.611, "formation_energy_eV_per_atom": -0.854, "structure_is_by_analogy": true}, {"formula": "Y3NiSi2", "space_group": "Pnma", "share_of_atoms": 0.267, "formation_energy_eV_per_atom": -0.809, "structure_is_by_analogy": true}, {"formula": "Y3Ni6Si2", "space_group": "Im-3m", "share_of_atoms": 0.122, "formation_energy_eV_per_atom": -0.635, "structure_is_from": "the Materials Project"}], "energy_above_that_mixture_meV_per_atom": -15}, "structure": {"cell": {"a": 6.875, "b": 4.14, "c": 7.15}, "sites": [["Y", "4c", 0.0087, 0.25, 0.2022], ["Ni", "4c", 0.3146, 0.25, 0.9191], ["Si", "4c", 0.1917, 0.25, 0.5881]], "relaxed_in": "r²SCAN", "before_relaxation": {"source": "a calculated one from the Materials Project", "space_group": "Pnma", "cell": {"a": 6.864, "b": 4.143, "c": 7.159}, "sites": [["Y", "4c", 0.0086, 0.25, 0.2023], ["Ni", "4c", 0.316, 0.25, 0.92], ["Si", "4c", 0.1923, 0.25, 0.5882]]}}, "notes_on_the_results": {"notes": ["The crystal lies 9 meV per atom above another structure of this formula, one built by analogy with a form of CeNiSi, in space group I4_1md. That structure has a formation energy of −0.839 eV per atom and 18.0 Å³ per atom, and is listed with 6 atoms in its primitive cell. On its own mesh of k-points, that structure's gap is zero in r²SCAN.", "The relaxed crystal is itself among the listed phases, one from the Materials Project, and the Materials Project or the COD lists a sample in its space group.", "No lower state came from starting with parallel or opposed spins."]}, "run_times": {"relaxation_and_ground_state": ["r²SCAN single point, 7 runs (12 atoms): from 9 s (160 k-points, light settings) to 93 s (160 k-points, spin-polarised, light settings) on 4 vCPUs (AMD EPYC), summing to 5.5 min.", "r²SCAN single point, 4 runs: from 11 s (12 atoms, 450 k-points) to 23 s (24 atoms, 80 k-points, spin-polarised, light settings) on 16 vCPUs (AMD EPYC), summing to 71 s.", "r²SCAN relaxation (12 atoms, 180 k-points, 7 steps): 22 s on 16 vCPUs (AMD EPYC).", "r²SCAN single point with band energies (12 atoms, 224 k-points, bands at 204 k-points): 11 s on 16 vCPUs (AMD EPYC).", "Together these used 50 vCPU-minutes."]}}